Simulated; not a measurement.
{"formula": "Y2Rh5Zn2In", "space_group": "P4/mbm", "property": "relaxed structure and formation energy", "method": {"name": "r²SCAN", "program": "dft", "known_error": "On alloys and other crystals with few anions or none in our tests, it missed measured formation enthalpies by 0.05 eV per atom and volumes by 1.5% on average. Its competing phases and elements may have used any of our builds. Put on one zero, their energies agreed within 0.13 meV per atom in nine of ten, but about one magnetic run in fifty ended in another state."}, "notes": ["A learned potential took the relaxation's first steps, and DFT finished it. No distortion of lower symmetry was looked for, except any that an order of spins or orbitals brings, so the crystal may be unstable against one.", "The hull is built from a list of measured and predicted phases of these elements, in the same method. Most of those were relaxed by a learned potential and then loosely by DFT, which in a few left the potential's cell as it was.", "In our tests the cohesive energies of 22 transition metals missed by 0.4 eV per atom on average, and a compound carries its elements' errors in proportion.", "The states at the Fermi level are averaged over about 0.1 eV.", "A label such as Rh1 counts that element's sites, in the structure's order.", "Our list of phases has no other structure of this formula, so none was compared."], "values": {"formation_energy_eV_per_atom": -0.657, "energy_above_hull_meV_per_atom": 34, "cohesive_energy_eV_per_atom": 4.74, "band_gap_eV": 0.0, "states_at_fermi_level_per_eV_per_atom": 0.56, "unenhanced_sommerfeld_coefficient_mJ_per_K2_per_mol_of_atoms": 1.32, "density_g_per_cm3": 9.25, "volume_Å3_per_atom": 16.84, "magnetic_order": "none", "dimensions_of_bonding": 3, "is_polar": false, "nearest_neighbours_Å": {"Rh–Zn": 2.48, "Y–Zn": 2.74, "Rh–In": 2.78}, "neighbours": {"Y": "3 Zn (1 at 2.74 and 2 at 2.90 Å), 10 Rh (2 at 2.99, 4 at 3.08 and 4 at 3.18 Å), 2 In at 3.54 Å and 2 Y at 3.66 Å", "Rh1": "4 Zn at 2.48 Å, 4 Rh at 2.89 Å and 4 Y at 2.99 Å", "Rh2": "2 Zn at 2.50 Å (94° apart), 2 In at 2.78 Å, 4 Rh (1 at 2.89, 2 at 2.96 and 1 at 3.04 Å) and 4 Y (2 at 3.08 and 2 at 3.18 Å)", "Zn": "6 Rh (2 at 2.48 and 4 at 2.50 Å) and 3 Y (1 at 2.74 and 2 at 2.90 Å)", "In": "8 Rh at 2.78 Å [distorted cube]"}, "shortest_distances_of_other_pairs_Å": {"Zn–Zn": 3.34, "In–In": 3.66, "Zn–In": 3.8}, "lowest_mixture_of_other_formulas": [{"formula": "YRh2In", "space_group": "Fm-3m", "share_of_atoms": 0.4, "formation_energy_eV_per_atom": -0.81, "structure_is_from": "the Materials Project"}, {"formula": "Rh3Zn4", "space_group": "R-3", "share_of_atoms": 0.3, "formation_energy_eV_per_atom": -0.451, "structure_is_from": "Alexandria"}, {"formula": "Y2Rh3Zn", "space_group": "R-3m", "share_of_atoms": 0.171, "formation_energy_eV_per_atom": -0.77, "structure_is_by_analogy": true}, {"formula": "YRh2", "space_group": "Fd-3m", "share_of_atoms": 0.129, "formation_energy_eV_per_atom": -0.774, "structure_is_from": "the Materials Project"}], "energy_above_that_mixture_meV_per_atom": 34}, "structure": {"cell": {"a": 9.594, "c": 3.66}, "sites": [["Y", "4g", 0.1747, 0.6747, 0], ["Rh", "2c", 0, 0.5, 0.5], ["Rh", "8j", 0.0692, 0.2071, 0.5], ["Zn", "4g", 0.377, 0.877, 0], ["In", "2a", 0, 0, 0]], "relaxed_in": "r²SCAN", "before_relaxation": {"source": "a calculated one from the Alexandria database", "space_group": "P4/mbm", "cell": {"a": 9.687, "c": 3.694}, "sites": [["Y", "4g", 0.1744, 0.6744, 0], ["Rh", "2c", 0, 0.5, 0.5], ["Rh", "8j", 0.0694, 0.2066, 0.5], ["Zn", "4g", 0.3768, 0.8768, 0], ["In", "2a", 0, 0, 0]]}}, "notes_on_the_results": {"notes": ["The formation energy is relative to hcp Y (ferromagnetic in r²SCAN, unlike the real metal; the moments lower that metal by about 40 meV per Y atom), fcc Rh, hcp Zn and tetragonal In.", "No lower state came from starting with parallel spins."]}, "run_times": {"relaxation_and_ground_state": ["The learned potential PET-MAD, first guess at the structure, which DFT may not use (20 atoms): 15 s on 4 vCPUs (AMD EPYC).", "r²SCAN single point, 4 runs (20 atoms): from 17 s (90 k-points, light settings) to 39 s (32 k-points, spin-polarised) on 4 vCPUs (Intel Xeon), summing to 2.1 min.", "r²SCAN single point (20 atoms, 252 k-points): 14 s on 16 vCPUs (Intel Xeon).", "r²SCAN relaxation, 2 runs (20 atoms): 16 s (108 k-points, 5 steps) and 26 s (252 k-points, 4 steps) on 16 vCPUs (Intel Xeon).", "r²SCAN single point with band energies (20 atoms, 126 k-points, bands at 96 k-points): 27 s on 16 vCPUs (Intel Xeon).", "Together these used 32 vCPU-minutes."]}}